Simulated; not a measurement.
{"formula": "MgZrPd2Al2", "space_group": "P-3m1", "property": "electric field gradients and quadrupole couplings", "method": {"name": "r²SCAN", "program": "our DFT code", "known_error": "In our tests on 74 crystals, 83 quadrupole couplings of various elements lay typically 10% from the measured ones, and within 25% four times in five, though small ones can be far off."}, "notes": ["The gradients are for atoms at rest. Vzz is the tensor's principal value of largest size. A coupling is the size of eQVzz/h, for the isotope's tabulated quadrupole moment Q (Stone, IAEA, INDC(NDS)-0833, 2021).", "The gradient at Pd is what is left of large parts that cancel. In our repeats of gradients over 0.3 × 10²¹ V/m² that passed our other checks, our DFT code's and VASP's sizes differed by over a quarter at 3 of 36 sites of Pd and 12 of 55 of Pt."], "caution": "Some of these results are doubtful; see the notes after them.", "values": {"sites": {"Mg": {"Vzz_1e21_V_per_m2": -1.43, "asymmetry": 0.0, "isotope": "25Mg", "quadrupole_coupling_size_MHz": 6.88, "highest_NQR_line_MHz": 2.06}, "Zr": {"Vzz_1e21_V_per_m2": -5.25, "asymmetry": 0.0, "isotope": "91Zr", "quadrupole_coupling_size_MHz": 22.3, "highest_NQR_line_MHz": 6.7}, "Pd": {"Vzz_1e21_V_per_m2": 8.74, "asymmetry": 0.0, "isotope": "105Pd", "quadrupole_coupling_size_MHz": 140, "highest_NQR_line_MHz": 41.9}, "Al": {"Vzz_1e21_V_per_m2": 3.87, "asymmetry": 0.0, "Vzz_axis": "along c", "isotope": "27Al", "quadrupole_coupling_size_MHz": 13.7, "highest_NQR_line_MHz": 4.12}}}, "structure": {"cell": {"a": 4.402, "c": 6.035}, "sites": [["Mg", "1a", 0, 0, 0], ["Zr", "1b", 0, 0, 0.5], ["Pd", "2d", "1/3", "2/3", 0.2425], ["Al", "2d", "1/3", "2/3", 0.7698]], "relaxed_in": "r²SCAN", "starting_structure": "a calculated one from the Alexandria database"}, "ground_state": {"method": "r²SCAN", "program": "our DFT code", "energy_above_hull_meV_per_atom": 109, "magnetic_order": "none"}, "notes_on_the_results": {"notes": ["By Löwdin's projections, Al's p orbital along the axis of Vzz holds 0.72 electrons, and the two across it 0.95 each on average. These counts move charge from anions to cations, so they compare only between sites with like neighbours, and to about 0.03 electron. In our tests such counts followed large changes of a gradient, but not always those of about 10%.", "At Mg, Zr and Pd, a coarser mesh of k-points may change the gradient by up to a quarter, or by 0.04 × 10²¹ V/m² where it is small."]}, "run_times": {"this_property": ["Our DFT code, r²SCAN single point with electric field gradients (6 atoms, 4,500 k-points): 7 s on 16 vCPUs (AMD EPYC).", "Our DFT code, r²SCAN single point with electric field gradients (6 atoms, 2,304 k-points): 22 s on 4 vCPUs (Intel Xeon).", "Our DFT code, r²SCAN single point (6 atoms, 972 k-points): 21 s on 4 vCPUs (Intel Xeon).", "Together these used 4.7 vCPU-minutes."]}}